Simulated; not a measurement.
{"formula": "Mn2PtN", "space_group": "Pmmn", "property": "plasma frequency and Fermi velocity", "method": {"name": "r²SCAN", "program": "The DFT code and BoltzTraP2 26.3.1", "known_error": "In our tests on 28 metals, its plasma frequencies missed the measured ones by 13% in the median and were mostly too high, most of all in the magnets Fe and FeSn, at 1.7 and 2.6 times the measured."}, "notes": ["BoltzTraP2 interpolated the bands from 2124 irreducible k-points. The sums over the Fermi surface are at 300 K, without spin–orbit coupling, averaged over magnetic domains. The plasma frequency is Drude's, unscreened. All electrons are taken to have one mean free path λ, which isn't calculated. Correlations that make electrons heavier are left out.", "These are the figures of the magnetic order that is given, and can change much with that order.", "The remaining notes are on the crystal's structure and ground state.", "r²SCAN can give a metal moments that are too large, or that the real one lacks, and can choose the wrong order.", "r²SCAN's large moments on Mn made several metals' volumes over 5% too large in our tests."], "caution": "The crystal's structure or ground state is in some doubt; see the notes after the results.", "structure": {"origin_choice": 2, "cell": {"a": 2.867, "b": 4.029, "c": 8.396}, "sites": [["Mn", "2a", 0.25, 0.25, 0.0859], ["Mn", "2a", 0.25, 0.25, 0.7301], ["Pt", "2a", 0.25, 0.25, 0.4076], ["N", "2b", 0.25, 0.75, 0.089]], "relaxed_in": "r²SCAN", "starting_structure": "a calculated one from the Alexandria database"}, "values": {"plasma_frequency_eV": 2.7, "rms_fermi_velocity_1e5_m_per_s": 3.49, "resistivity_times_mean_free_path_1e-16_ohm_m2": 25.5, "lowest_plasma_frequency_eV": 2.26, "highest_plasma_frequency_eV": 2.92, "resistivity_times_mean_free_path_along_best_axis_1e-16_ohm_m2": 21.7, "resistivity_times_mean_free_path_along_worst_axis_1e-16_ohm_m2": 32.6}, "ground_state": {"method": "r²SCAN", "program": "dft", "energy_above_hull_meV_per_atom": 110, "magnetic_order": "antiferromagnetic"}, "notes_on_the_results": {"notes": ["The plasma frequency is 2.92 eV along b, 2.87 along a and 2.26 along c, with a root mean square of 2.70. On their own k-mesh, these sums have 0.28 states per eV and atom at the Fermi level.", "The resistivity times λ is 21.7 × 10⁻¹⁶ Ω m² along b, 24.3 along a and 32.6 along c, with a harmonic mean of 25.5.", "The remaining notes are on the crystal's structure and ground state.", "In its magnetic order, a distortion strains the crystal by up to 1.7% and shifts atoms by up to 0.02 Å, which is averaged out in the structure that is given."]}, "run_times": {"this_property": ["r²SCAN single point with band energies, 12 runs (16 atoms, 420 k-points, spin-polarised): from 37 s (bands at 298 k-points) to 77 s (bands at 424 k-points) on 16 vCPUs (AMD EPYC), summing to 12 min.", "BoltzTraP2, band interpolation and Boltzmann transport, 4 runs (16 atoms, 14 bands): from 4 s (116 irreducible k-points) to 26 s (2,124 irreducible k-points) on 4 vCPUs (AMD EPYC), summing to 42 s.", "Together these used 3.3 vCPU-hours."]}}